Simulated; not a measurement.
{"formula": "MgRh6Ir", "space_group": "Fm-3m", "property": "Mössbauer parameters", "of": {"nucleus": "193Ir"}, "method": {"name": "r²SCAN", "program": "dft", "known_error": "In our tests its isomer shifts missed 7 measured ones by 0.12 mm/s on average, of a range of 2.5, but none was in an alloy."}, "notes": ["The parameters are for atoms at rest. They are calculated with harder PAW data than usual. Velocities are for the γ ray of 73 keV.", "The isomer shift is against Ir metal, from the density at the nucleus by a straight line that is fitted to the measured shifts of 7 sites. So few sites make the known error itself unsure, and five of them are complex ions, which we calculated in salts of our own choice.", "The values leave out spin–orbit coupling."], "structure": {"cell": {"a": 7.633}, "sites": [["Mg", "4a", 0, 0, 0], ["Rh", "24d", 0, 0.25, 0.25], ["Ir", "4b", 0.5, 0.5, 0.5]], "relaxed_in": "r²SCAN", "starting_structure": "a guess, made by putting other elements into another crystal's structure, and relaxing or resizing it with learned potentials"}, "values": {"sites": {"Ir": {"isomer_shift_mm_per_s": 0.9, "quadrupole_splitting_mm_per_s": 0}}}, "ground_state": {"method": "r²SCAN", "program": "dft", "energy_above_hull_meV_per_atom": 0, "magnetic_order": "none"}, "notes_on_the_results": {"notes": ["By Löwdin's projections, Ir's d orbitals hold 7.83 electrons. These counts move charge from anions to cations, so they compare only between sites with like neighbours, and to about 0.03 electron."]}, "run_times": {"this_property": ["r²SCAN single point with electric field gradients, 2 runs (8 atoms, 800 eV cutoff): 31 s (12×12×12 k-mesh) and 48 s (15×15×15 k-mesh) on 4 vCPUs (AMD EPYC).", "r²SCAN single point (8 atoms, 9×9×9 k-mesh): 10 s on 4 vCPUs (AMD EPYC).", "Together these used 5.9 vCPU-minutes."]}}